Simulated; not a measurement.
{"formula": "Mg4Pd2Sn5", "space_group": "P2/m", "property": "plasma frequency and Fermi velocity", "method": {"name": "r²SCAN", "program": "The DFT code and BoltzTraP2 26.3.1", "known_error": "In our tests on 28 metals, its plasma frequencies missed the measured ones by 13% in the median and were mostly too high, most of all in the magnets Fe and FeSn, at 1.7 and 2.6 times the measured."}, "notes": ["BoltzTraP2 interpolated the bands from 4900 irreducible k-points. The sums over the Fermi surface are at 300 K, without spin–orbit coupling. The plasma frequency is Drude's, unscreened. All electrons are taken to have one mean free path λ, which isn't calculated. Correlations that make electrons heavier are left out.", "The remaining notes are on the crystal's structure and ground state.", "r²SCAN puts grey tin, the reference for Sn, about 0.1 eV per atom too far below white tin, the metal (against the real difference in Mehl et al., arXiv:2010.07168). So a metal's formation energy can be about 0.1 eV too high for each Sn atom, as our fit to measured intermetallics also finds, with a wide scatter. That changes its energy above the hull only where elemental Sn is a competing phase."], "structure": {"cell": {"a": 7.586, "b": 3.264, "c": 9.563, "beta": 92.06}, "sites": [["Mg", "2m", 0.2935, 0, 0.1486], ["Mg", "2m", 0.3045, 0, 0.5698], ["Pd", "2n", 0.4118, 0.5, 0.3586], ["Sn", "1b", 0, 0.5, 0], ["Sn", "2n", 0.0422, 0.5, 0.3399], ["Sn", "2n", 0.362, 0.5, 0.863]], "relaxed_in": "r²SCAN", "starting_structure": "a calculated one from the Alexandria database"}, "values": {"plasma_frequency_eV": 5.97, "rms_fermi_velocity_1e5_m_per_s": 9.0, "resistivity_times_mean_free_path_1e-16_ohm_m2": 13.8, "lowest_plasma_frequency_eV": 4.6, "highest_plasma_frequency_eV": 7.71, "resistivity_times_mean_free_path_along_best_axis_1e-16_ohm_m2": 9.73, "resistivity_times_mean_free_path_along_worst_axis_1e-16_ohm_m2": 19.0}, "ground_state": {"method": "r²SCAN", "program": "dft", "energy_above_hull_meV_per_atom": 81, "magnetic_order": "none"}, "notes_on_the_results": {"notes": ["The plasma frequency is 7.71 eV along b, 5.12 along c and 4.60 normal to the bc plane, with a root mean square of 5.97. On their own k-mesh, these sums have 0.36 states per eV and atom at the Fermi level.", "The resistivity times λ is 9.73 × 10⁻¹⁶ Ω m² along b, 16.2 at 14° from c and 19.0 at 14° from the normal to the bc plane, with a harmonic mean of 13.8."]}, "run_times": {"this_property": ["r²SCAN single point with band energies, 12 runs (11 atoms, 192 k-points): from 13 s (bands at 95 k-points) to 43 s (bands at 1,633 k-points) on 16 vCPUs (AMD EPYC), summing to 4.8 min.", "BoltzTraP2, band interpolation and Boltzmann transport, 4 runs (11 atoms, 7 bands): from 8 s (95 irreducible k-points) to 21 s (1,770 irreducible k-points) on 4 vCPUs (AMD EPYC), summing to 50 s.", "BoltzTraP2, band interpolation and Boltzmann transport (11 atoms, 7 bands, 4,900 irreducible k-points): 59 s on 32 vCPUs (AMD EPYC).", "Together these used 1.9 vCPU-hours."]}}